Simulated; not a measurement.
{"formula": "Ca4BiSbO", "space_group": "I4mm", "property": "refractive index and optical absorption", "method": {"name": "r²SCAN+rVV10 by independent particles, moved to HSE06's gap, without excitons, local fields, phonons or spin–orbit coupling", "program": "dft", "known_error": "In our tests on 54 crystals with direct gaps over 1.2 eV, it missed the refractive index measured below the gap by 3% on average, while Abbe numbers were about a quarter too high, and absorption near the edge was often only half the measured."}, "notes": ["If p, d or f levels of Bi and Sb form a band edge, spin–orbit coupling mixes them, which can shrink the spread between polarisations.", "The onsets share the error of HSE06's gap. In our tests on 56 compounds of Tl, Pb or Bi, HSE06 without spin–orbit coupling missed the measured gap by 0.5 eV on average, and was usually too wide.", "Coordinates of k are in the reciprocal axes of the conventional cell.", "The remaining notes are on the crystal's structure and ground state.", "Without spin–orbit coupling, the gap in r²SCAN+rVV10 of a compound of Pb, Bi or Po can be far wider than the real one, as it is in PbTe and Bi₂Te₃.", "With spin–orbit coupling a gap in r²SCAN+rVV10 is usually too narrow, so it needn't be nearer the real one than the gap without."], "caution": "Some of these results are doubtful; see the notes after them.", "structure": {"cell": {"a": 4.687, "c": 16.396}, "sites": [["Ca", "2a", 0, 0, 0], ["Ca", "2a", 0, 0, 0.3306], ["Ca", "4b", 0, 0.5, 0.1594], ["Bi", "2a", 0, 0, 0.8015], ["Sb", "2a", 0, 0, 0.5223], ["O", "2a", 0, 0, 0.1531]], "relaxed_in": "r²SCAN+rVV10", "starting_structure": "a calculated one from the Alexandria database"}, "values": {"refractive_index_at_long_wavelengths": 2.83, "electronic_permittivity": 8.02, "refractive_index_at_589_nm": 3.38, "refractive_index_at_589_nm_by_polarisation": {"across c": 3.45, "along c": 3.24}, "birefringence_at_long_wavelengths": 0.092, "birefringence_at_589_nm": 0.205, "abbe_number": null, "onset_of_direct_absorption_at_1_per_μm_eV": 1.8, "onset_above_band_gap_eV": 0.3, "onset_of_direct_absorption_at_10_per_μm_eV": 2.28, "direct_absorption_at_589_nm_per_μm": 5.3, "efficiency_of_an_ideal_solar_cell_0.5_μm_thick_by_direct_absorption_percent": 21.4}, "ground_state": {"method": "r²SCAN+rVV10", "program": "dft", "energy_above_hull_meV_per_atom": 0, "magnetic_order": "none"}, "notes_on_the_results": {"notes": ["Every transition is moved up by 0.31 eV, which makes the least direct gap 1.80 eV, as in HSE06. The band gap in HSE06 is 1.50 eV, and without phonons nothing is absorbed between the two.", "The transition across r²SCAN+rVV10's least direct gap, at a point near k = (0, 0, 0.56), is allowed: its Kane energy 2|p|²/m is 3.51 eV, as a mean over polarisations (5.3 across c and 0.00 along c). That is summed over the 2 transitions within about 0.03 eV of the lowest.", "Some polarisation reaches 1 per μm at 1.80 eV, and at 2.31 eV all of them do, a spread of 0.51 eV. By axis, it is first reached at 1.80 eV across c and 2.31 eV along c.", "Up to 9 eV, the mean ε₂, smoothed, has peaks of 13 at 3.6 eV and 11 at 4.8 eV.", "Light of 589 nm lies above the direct gap, so the index there is the real part of a complex one, which we haven't tested and which can change fast with the wavelength. The mean index rises by 0.1679 from 656 to 486 nm, for an Abbe number of 14.2, which doesn't count, since the crystal absorbs at or near those wavelengths.", "Sunlight (AM1.5G) offers 29.0 mA/cm² above the band gap of 1.50 eV, of which a film 500 nm thick on a mirror, with no reflection at its front, absorbs 19.5 by direct transitions. With only the radiative loss of a perfect absorber with that gap, a film's efficiency would be 21.4%. With so indirect a gap a real film also absorbs with a phonon's help, as silicon does, and could be far more efficient.", "Spin–orbit coupling, which is left out, narrows the least direct gap by 0.43 eV, and may move the onsets by as much. The absorption at 589 nm could then be much stronger. A solar cell's efficiency could be far from this one."]}, "run_times": {"this_property": ["HSE06 single point with band energies (7 atoms, 147 k-points, bands at 3 k-points): 30 s on 16 vCPUs (AMD EPYC).", "r²SCAN+rVV10 single point with independent-particle optics, 2 runs (7 atoms, 100 k-points): 22 s (1 k-point for the optics, 32 empty bands) and 1.7 min (54 empty bands) on 4 vCPUs (AMD EPYC).", "Together these used 16 vCPU-minutes."]}}